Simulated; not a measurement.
{"material": "amorphous As₃₈Se₃₆Te₂₆", "family": "infrared chalcogenide glasses", "design": {"base": "Te", "second": "Se", "second_percent": 36, "third": "As", "third_percent": 38, "fourth": null, "fourth_percent": 0}, "nominal_atomic_percent": {"As": 38.0, "Se": 36.0, "Te": 26.0}, "method": "One cell of this glass, which learned potentials quenched from the melt and DFT then relaxed. One cell's values scatter about the glass's. The melts were cooled under a load, which was chosen to bring six trial glasses near their measured densities. So fast a quench leaves more disorder than a real glass has, and the composition may really crystallise or unmix. VASP then calculated the cells in r²SCAN+rVV10 at one k-point, without spin. A cell counts as relaxed if no force is over 0.15 eV/Å. A learned potential proposes how the ions follow a strain or a field, and directions in which it slides are pinned. That can leave one cell's modulus a fifth too high. The moduli are Voigt's averages, an upper bound. Neighbours are counted within 0.4 Å of the sum of their covalent radii but not across four-membered rings, and their means are over the atoms. The mean bond length averages each kind of bond's median. The formation energy is from the elements' crystals and molecules, whose runs had their own cutoff and k-meshes, with no correction. The electrons' responses are plain r²SCAN's. The spectrum is of independent electrons on a finer mesh, with the empty bands raised by HSE06's shift. Tauc's line is fitted where α is 100,000 to 400,000 per cm. The index is at 1550 nm, from that spectrum alone. The index leaves out the defects' absorption, below the Tauc gap or under 0.25 eV in r²SCAN. A nearly gapless cell's index can be a fifth from the others'.", "check_against_measurements": {"summary": "Against measurements on chalcogenide films and glasses, this method's mean error, and its root-mean-square error in a change, were: density 3% low and 4% (32 cases, and 1 with no value); Young's modulus 14% low and 20% (32 cases); index 7% high and 11% (18 cases); dielectric constant κ 4% high and 24% (8 cases, and 2 with no value); Tauc gap 22% low and 29% (27 cases). Over amorphous materials of all sorts, they were 1% high and 2% for 50 bond lengths, and 1% high and 13% for 53 coordination numbers. Between like materials the Tauc gap did no better than predicting no change. There were too few cases to judge dielectric constant κ. No formation energy or thermal conductivity was compared.", "properties": {"density": {"bar": "met", "least_change_taken_as_resolved": "10%"}, "Young's modulus": {"bar": "missed, with an error in a change of 20%, against a bar of 13% and 44% for predicting no change", "least_change_taken_as_resolved": "22%"}, "refractive index": {"bar": "missed, with an error in a change of 11%, against a bar of 3.5% and 22% for predicting no change", "least_change_taken_as_resolved": "13%"}, "mean bond length": {"bar": "missed, with an error in a change of 2.7% among films, against a bar of 2% and 22% for predicting no change", "least_change_taken_as_resolved": "4%"}, "mean coordination number": {"bar": "missed, with an error in a change of 13% (15% among films), against a bar of 10% and 69% for predicting no change", "least_change_taken_as_resolved": "17%"}}, "failed": {"Tauc gap, between like materials": "an error in a change of 29%, against a bar of 9% and 24% for predicting no change"}}, "atoms_in_the_cell": {"As": 38, "Se": 36, "Te": 26}, "density_g_per_cm3": 4.769, "youngs_modulus_gpa": 15.966, "mean_coordination": 2.44, "mean_bond_length_angstrom": 2.523, "formation_energy_ev_per_atom": 0.036, "refractive_index": 3.612, "tauc_gap_ev": 1.032, "bulk_modulus_gpa": 13.426, "shear_modulus_gpa": 6.132, "hse06_gap_between_levels_at_gamma_ev": 1.271, "failures": ["It gave no response to a field. Its Born charges missed their sum rule by over 0.1 e an atom, as a stalled run's can, and it is left out."], "structure_from_the_learned_potential": {"cubic_cell_side_angstrom": 14.59, "positions_angstrom": {"As": [[0.623, 13.062, 7.083], [10.445, 7.658, 0.256], [1.205, 6.65, 12.446], [3.546, 0.466, 11.059], [10.198, 7.156, 11.161], [0.582, 6.815, 6.059], [9.831, 7.595, 4.384], [11.21, 4.381, 1.324], [1.103, 10.739, 2.177], [4.831, 4.953, 9.786], [0.951, 6.907, 1.341], [6.57, 1.136, 9.317], [12.256, 2.903, 4.562], [12.884, 6.287, 5.212], [8.492, 10.828, 4.524], [13.369, 10.018, 1.682], [1.841, 8.575, 3.06], [9.523, 13.683, 5.679], [4.006, 1.896, 2.407], [1.648, 10.012, 14.451], [5.477, 5.754, 5.648], [7.408, 9.607, 0.758], [1.726, 10.172, 5.929], [6.174, 9.627, 11.936], [4.692, 5.54, 2.429], [7.363, 13.812, 13.018], [6.6, 3.826, 7.026], [8.427, 12.484, 11.206], [14.319, 0.016, 12.074], [0.401, 2.295, 2.515], [11.402, 5.435, 7.03], [9.335, 3.588, 12.677], [2.648, 13.921, 14.457], [0.434, 11.881, 13.493], [6.696, 7.899, 10.156], [14.262, 8.493, 14.53], [4.369, 11.612, 1.723], [8.813, 14.377, 3.402]], "Se": [[1.489, 4.36, 11.642], [12.931, 11.763, 0.075], [11.841, 3.062, 6.902], [2.504, 11.677, 7.662], [8.28, 9.86, 13.088], [8.706, 2.427, 0.243], [6.768, 11.854, 1.45], [3.614, 4.796, 4.559], [0.251, 8.835, 7.305], [2.737, 6.702, 14.298], [13.157, 1.982, 11.569], [11.938, 6.676, 1.884], [8.94, 8.372, 9.444], [4.412, 3.374, 7.87], [1.35, 14.303, 10.071], [10.73, 11.697, 5.062], [1.294, 1.154, 13.511], [9.542, 5.413, 5.357], [7.496, 12.374, 6.101], [8.303, 8.837, 5.822], [3.821, 13.096, 12.474], [10.99, 0.075, 2.473], [8.503, 2.102, 4.038], [11.265, 4.789, 13.52], [11.81, 8.412, 5.524], [4.659, 14.226, 9.086], [2.304, 3.423, 1.591], [0.086, 11.807, 5.119], [5.735, 9.191, 8.322], [10.342, 4.955, 10.299], [7.094, 4.403, 10.113], [4.604, 0.639, 0.429], [6.631, 6.437, 3.68], [14.582, 3.638, 4.464], [5.693, 3.653, 1.465], [6.325, 11.561, 10.497]], "Te": [[1.047, 5.243, 8.122], [4.386, 9.088, 2.632], [9.617, 0.191, 14.081], [0.874, 1.952, 8.753], [2.646, 7.663, 10.476], [8.567, 14.023, 9.079], [4.152, 7.58, 7.154], [2.943, 10.259, 11.225], [10.926, 0.931, 10.444], [13.167, 5.186, 9.584], [13.428, 3.163, 0.571], [6.661, 1.506, 11.9], [6.311, 1.821, 5.364], [12.605, 0.284, 4.482], [1.493, 0.803, 6.116], [3.943, 3.9, 12.047], [9.882, 9.908, 1.63], [8.302, 6.233, 0.901], [0.075, 10.858, 11.066], [2.006, 14.366, 3.231], [11.677, 10.835, 11.367], [7.474, 5.508, 12.846], [11.386, 11.507, 8.708], [12.623, 7.928, 10.341], [12.527, 14.017, 8.692], [4.181, 12.853, 4.037]]}}, "structure_relaxed_by_dft": {"cubic_cell_side_angstrom": 14.637, "positions_angstrom": {"As": [[0.609, 13.04, 7.247], [10.18, 7.613, 0.154], [1.312, 6.14, 12.656], [3.503, 0.491, 11.301], [10.243, 7.347, 11.029], [0.598, 6.835, 6.062], [9.861, 7.641, 4.367], [11.236, 4.369, 1.252], [0.76, 10.699, 2.253], [5.231, 5.233, 9.843], [0.951, 6.869, 1.367], [6.439, 1.378, 9.561], [12.35, 2.921, 4.69], [13.1, 6.421, 4.808], [8.289, 10.84, 4.473], [13.243, 9.754, 1.473], [1.632, 8.583, 3.18], [9.566, 13.619, 5.715], [3.977, 1.769, 2.505], [1.696, 10.118, 0.001], [5.776, 6.05, 5.5], [7.029, 9.512, 0.61], [1.768, 10.187, 6.018], [6.143, 9.652, 11.669], [5.07, 5.577, 2.161], [7.394, 13.656, 12.975], [6.481, 4.02, 7.088], [8.293, 12.564, 10.961], [14.299, 0.017, 12.272], [0.394, 2.313, 2.597], [11.75, 5.655, 6.796], [9.586, 3.276, 12.644], [2.55, 13.865, 14.601], [0.351, 11.897, 13.577], [6.86, 7.957, 9.988], [14.509, 8.426, 14.443], [4.131, 11.506, 1.988], [8.751, 14.559, 3.546]], "Se": [[2.12, 4.051, 11.748], [12.801, 11.562, 14.581], [11.885, 3.209, 6.997], [2.495, 11.639, 7.832], [8.075, 9.892, 13.057], [8.997, 2.159, 0.097], [6.443, 11.747, 1.334], [3.924, 5.116, 4.342], [0.269, 8.814, 7.357], [2.836, 6.667, 14.469], [13.222, 2.007, 11.682], [11.797, 6.719, 1.748], [9.099, 8.494, 9.246], [4.358, 3.631, 8.131], [1.353, 14.339, 10.232], [10.586, 11.683, 4.679], [1.25, 1.12, 13.679], [9.675, 5.527, 5.581], [7.536, 12.38, 6.243], [8.391, 8.889, 5.849], [3.704, 13.069, 12.603], [10.918, 0.385, 2.612], [8.442, 2.203, 4.308], [11.29, 4.802, 13.503], [11.941, 8.493, 5.339], [4.569, 14.452, 9.259], [2.347, 3.376, 1.697], [0.218, 11.885, 5.179], [5.71, 9.191, 8.241], [11.022, 5.229, 10.01], [7.551, 4.484, 9.693], [4.5, 0.548, 0.484], [7.093, 6.465, 3.297], [0.066, 3.645, 4.583], [5.78, 3.516, 1.34], [6.125, 11.692, 10.372]], "Te": [[0.5, 5.067, 8.042], [4.207, 9.053, 2.984], [9.707, 14.459, 14.066], [0.669, 1.819, 8.901], [2.426, 7.4, 10.623], [8.439, 14.391, 9.078], [4.195, 7.546, 7.045], [2.811, 9.943, 11.498], [11.034, 1.047, 10.426], [13.556, 5.52, 10.28], [13.541, 3.294, 0.613], [6.535, 1.364, 12.18], [6.257, 1.877, 5.638], [12.636, 0.319, 4.521], [1.467, 0.755, 6.346], [4.643, 4.321, 12.309], [9.472, 9.774, 1.562], [8.066, 6.063, 0.639], [0.271, 10.993, 11.075], [2.082, 14.428, 3.374], [11.451, 11.086, 11.334], [7.754, 5.187, 12.394], [11.212, 11.738, 8.638], [12.61, 8.586, 10.9], [12.65, 14.093, 8.73], [4.318, 12.966, 4.155]]}}, "run_times": ["melt and quench on a learned NEP in LAMMPS, and an anneal on PET-MAD-S 1.6, 6 runs (100 atoms): 705 to 1,149 s each on 4 vCPUs (AMD EPYC, Intel Xeon).", "r²SCAN+rVV10 relaxation in VASP, 6 runs (100 atoms): 589 to 3,080 s each on 16 vCPUs (AMD EPYC, Intel Xeon).", "r²SCAN response to a field in VASP, with no result: 133 s on 16 vCPUs (AMD EPYC).", "r²SCAN+rVV10 elastic constants in VASP, 5 runs (100 atoms): 977 to 1,812 s each on 16 vCPUs (AMD EPYC).", "HSE06 levels in VASP, 4 runs (100 atoms): 174 to 383 s each on 16 vCPUs (AMD EPYC, Intel Xeon).", "r²SCAN optical spectrum in VASP, 4 runs (100 atoms): 600 to 916 s each on 16 vCPUs (AMD EPYC, Intel Xeon).", "r²SCAN response to a field in VASP, 3 runs (100 atoms): 2,297 to 2,952 s each on 16 vCPUs (AMD EPYC).", "r²SCAN+rVV10 force constants in VASP, 2 runs (100 atoms): 462 to 468 s each on 16 vCPUs (Intel Xeon).", "r²SCAN+rVV10 elastic constants in VASP, with no result: 1,485 s on 16 vCPUs (AMD EPYC)."]}